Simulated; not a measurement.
{"formula": "VRh2Pt6", "space_group": "C2/m", "property": "orbital make-up of the electronic states", "method": {"name": "r²SCAN, with Löwdin's projections of the states", "program": "our DFT code", "known_error": "In our tests on 61 crystals, our DFT code and VASP agreed within 0.05 eV on a centre and 1 point on a share nine times in ten, but another choice of orbitals often changes a share by 10 to 60% of itself, and typically moves a centre by 0.1 eV, or by 0.3 for an early metal's d and 0.7 for a metal's p."}, "notes": ["Our DFT code projects the states on free atoms' orbitals, made orthogonal by Löwdin's method, and our own script averages over energy, so counts and shares are approximate.", "A shell's centre is the mean energy of the middle 80% of its filled states, over all its element's atoms, and its marks are the means around their 10% and 90% points. Its count includes its share of the bonds, so a formally empty shell has one too.", "Energies are from the Fermi level, and states are counted down to −12 eV, or −17 for V 3d. A shell may have gaps between its marks, so its centre is a mean and needn't be a level. Weight in a distant band can pull a mark far out, and the centre too.", "Densities of states are of both spins, and are converged to about 5%, except beside narrow peaks and in dips. Those at the Fermi level are averaged over about 0.1 eV, so beside a steep edge they take in its tail.", "The rest of the states lies in shells that aren't named, such as most elements' outer s, or in no orbital, as between the atoms. Most metals' empty p shells aren't projected on, so their neighbours' counts and shares take in part of that weight.", "These states are calculated without spin–orbit coupling, which would split Pt 5d."], "caution": "The crystal's structure or ground state is in some doubt; see the notes after the results.", "values": {"filled_shells": {"V 3d": {"electrons_per_atom": 3.7, "centre_eV": -2.53, "lower_mark_eV": -5.7, "upper_mark_eV": -0.5}, "Rh 4d": {"electrons_per_atom": 8.2, "centre_eV": -2.82, "lower_mark_eV": -5.8, "upper_mark_eV": -0.6}, "Pt 5d": {"electrons_per_atom": 8.9, "centre_eV": -3.78, "lower_mark_eV": -6.2, "upper_mark_eV": -1.0}}, "states_at_the_fermi_level_per_eV_per_atom": 1.01, "mean_states_per_eV_per_atom_in_ranges_from_the_fermi_level": {"−1.5 to 0 eV": 1.09, "−0.3 to 0 eV": 0.99, "0 to 0.3 eV": 1.08, "0 to 1.5 eV": 0.92}, "shares_at_the_fermi_level_percent": {"Pt 5d": 55, "Rh 4d": 28, "V 3d": 11, "the rest": 6}, "states_at_the_fermi_level_per_eV_per_atom_of_its_element": {"V 3d": 1.01, "Rh 4d": 1.26, "Pt 5d": 0.84}}, "structure": {"cell": {"a": 8.742, "b": 3.856, "c": 8.274, "beta": 108.66}, "sites": [["V", "2a", 0, 0, 0], ["Rh", "4i", 0.3435, 0, 0.787], ["Pt", "4i", 0.0049, 0, 0.6784], ["Pt", "4i", 0.3313, 0, 0.1059], ["Pt", "4i", 0.334, 0, 0.4476]], "relaxed_in": "r²SCAN", "starting_structure": "a calculated one from the Alexandria database"}, "ground_state": {"method": "r²SCAN", "program": "our DFT code", "energy_above_hull_meV_per_atom": 41, "magnetic_order": "ferrimagnetic"}, "notes_on_the_results": {"notes": ["Within 1.5 eV of the Fermi level the density of states, per eV and atom and averaged over about 0.1 eV, is highest (1.20) at −1.00 eV. Within 1.5 eV of the Fermi level it is lowest (0.59) at the upper end of that range.", "The remaining notes are on the crystal's structure and ground state.", "DFT often gives a metal weak moments that the real one lacks, so this one's may not be real."]}, "run_times": {"this_property": ["Our DFT code, r²SCAN single point with density of states, 2 runs (9 atoms, 11×11×11 k-mesh, 20×20×20 k-mesh for the density of states, spin-polarised): 5.5 to 6.5 min each on 16 vCPUs (AMD EPYC)."]}}